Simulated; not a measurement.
{"formula": "HfNiPtCu", "space_group": "I-4m2", "property": "relaxed structure and formation energy", "method": {"name": "r²SCAN", "program": "dft", "known_error": "On alloys and other crystals with few anions or none in our tests, it missed measured formation enthalpies by 0.05 eV per atom and volumes by 1.5% on average. Its competing phases and elements may have used any of our builds. Put on one zero, their energies agreed within 0.13 meV per atom in nine of ten, but about one magnetic run in fifty ended in another state."}, "notes": ["A learned potential took the relaxation's first steps, and DFT finished it. No distortion of lower symmetry was looked for, except any that an order of spins or orbitals brings, so the crystal may be unstable against one.", "The values with spin–orbit coupling rest on a further run, with no atom moved. All the others leave it out.", "The hull is built from a list of measured and predicted phases of these elements, in the same method. Most of those were relaxed by a learned potential and then loosely by DFT, which in a few left the potential's cell as it was.", "In our tests the cohesive energies of 22 transition metals missed by 0.4 eV per atom on average, and a compound carries its elements' errors in proportion.", "The states at the Fermi level are averaged over about 0.1 eV.", "The formation energy is relative to hcp Hf, ferromagnetic fcc Ni, fcc Pt and fcc Cu.", "Our list of phases has no other structure of this formula, so none was compared."], "values": {"formation_energy_eV_per_atom": -0.648, "energy_above_hull_meV_per_atom": 39, "cohesive_energy_eV_per_atom": 5.8, "band_gap_eV": 0.0, "states_at_fermi_level_per_eV_per_atom": 0.36, "unenhanced_sommerfeld_coefficient_mJ_per_K2_per_mol_of_atoms": 0.85, "density_g_per_cm3": 14.37, "volume_Å3_per_atom": 14.33, "magnetic_order": "none", "formation_energy_with_spin_orbit_eV_per_atom": -0.646, "band_gap_with_spin_orbit_eV": 0.0, "states_at_fermi_level_with_spin_orbit_per_eV_per_atom": 0.37, "dimensions_of_bonding": 3, "is_polar": false, "nearest_neighbours_Å": {"Hf–Ni": 2.72, "Hf–Pt": 2.72, "Ni–Cu": 2.72}, "neighbours": {"Hf": "4 Ni at 2.72 Å, 4 Pt at 2.72 Å and 4 Cu at 2.74 Å [cuboctahedron]", "Ni": "4 Hf at 2.72 Å, 4 Cu at 2.72 Å and 4 Pt at 2.74 Å [cuboctahedron]", "Pt": "4 Hf at 2.72 Å, 4 Cu at 2.72 Å and 4 Ni at 2.74 Å [cuboctahedron]", "Cu": "4 Ni at 2.72 Å, 4 Pt at 2.72 Å and 4 Hf at 2.74 Å [cuboctahedron]"}, "shortest_distances_of_other_pairs_Å": {"Hf–Hf": 3.87, "Ni–Ni": 3.87, "Pt–Pt": 3.87, "Cu–Cu": 3.87}, "lowest_mixture_of_other_formulas": [{"formula": "HfNi2Pt", "space_group": "Cmcm", "share_of_atoms": 0.5, "formation_energy_eV_per_atom": -0.748, "structure_is_by_analogy": true}, {"formula": "HfPtCu4", "space_group": "F-43m", "share_of_atoms": 0.25, "formation_energy_eV_per_atom": -0.426, "structure_is_from": "Alexandria"}, {"formula": "HfPtCu", "space_group": "Cmcm", "share_of_atoms": 0.25, "formation_energy_eV_per_atom": -0.825, "structure_is_by_analogy": true}], "energy_above_that_mixture_meV_per_atom": 39}, "structure": {"cell": {"a": 3.871, "c": 7.649}, "sites": [["Hf", "2a", 0, 0, 0], ["Ni", "2c", 0, 0.5, 0.25], ["Pt", "2d", 0, 0.5, 0.75], ["Cu", "2b", 0, 0, 0.5]], "relaxed_in": "r²SCAN", "before_relaxation": {"source": "a calculated one from the Alexandria database", "space_group": "I-4m2", "cell": {"a": 3.9, "c": 7.718}, "sites": [["Hf", "2a", 0, 0, 0], ["Ni", "2c", 0, 0.5, 0.25], ["Pt", "2d", 0, 0.5, 0.75], ["Cu", "2b", 0, 0, 0.5]]}}, "notes_on_the_results": {"notes": ["No lower state came from starting with parallel or opposed spins."]}, "run_times": {"relaxation_and_ground_state": ["The learned potential PET-OMat, first guess at the structure, which DFT may not use (4 atoms): 9 s on 4 vCPUs (AMD EPYC).", "r²SCAN single point, 8 runs: from 7 s (4 atoms, 600 k-points, light settings) to 36 s (8 atoms, 300 k-points, spin-polarised, light settings) on 4 vCPUs (AMD EPYC), summing to 2.1 min.", "r²SCAN relaxation (4 atoms, 800 k-points, 5 steps): 17 s on 4 vCPUs (AMD EPYC).", "r²SCAN relaxation (4 atoms, 3,456 k-points, 5 steps): 19 s on 16 vCPUs (AMD EPYC).", "r²SCAN single point with band energies (4 atoms, 800 k-points, bands at 301 k-points): 20 s on 4 vCPUs (AMD EPYC).", "r²SCAN single point with density of states (4 atoms, 15×15×15 k-mesh): 28 s on 4 vCPUs (AMD EPYC).", "r²SCAN+SOC single point with density of states (4 atoms, 15×15×15 k-mesh): 34 s on 16 vCPUs (Intel Xeon).", "Together these used 28 vCPU-minutes."]}}